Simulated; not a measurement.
{"formula": "Ca2InNbO6", "space_group": "P2_1/c", "property": "the electronic and static permittivities, Born charges and optical vibrations at Γ", "method": {"name": "the dielectric response, starting from the crystal as relaxed in PBE0", "program": "our DFT code", "run_in": "PBE0", "by_quantity": ["birefringence: PBE0, of the electrons alone, at long wavelengths; in size", "refractive index: PBE0, of the electrons alone, at long wavelengths"], "in_general": "Perturbation theory gives the electronic permittivity and, except in most magnets, the Born charges. Where it can't take the ground state's functional, another stands in. Harmonic vibrations give the ions' part. Against measurements, r²SCAN's electronic permittivity was typically 5% off (HSE06's 2%), at worst 31% high or 66% low, and the top frequency 3%. Across 120 crystals, r²SCAN's static permittivity was typically 4% off below 20, and 21% above. Our DFT code gives the electrons' response and force constants. A repeat uses VASP. Our own scripts take slopes where runs give only forces or Berry phases, impose symmetry and sum rules, find the modes, and apply Gonze and Lee's formulas.", "caveats": ["Our DFT code calculated the response to a field and the vibrations at Γ by perturbation theory in PBE0, for the relaxed crystal. The force constants come from a coarser k-mesh than usual, and are corrected by the change that r²SCAN shows between the two. The field's k-mesh was a little too coarse. So the response is corrected by two thirds of the change that r²SCAN shows from that mesh to a converged one, since HSE06's electronic permittivity changed by about that share in our tests."]}, "values": {"electronic_permittivity": 4.1, "static_permittivity": 28.5, "refractive_index": 2.025, "birefringence": 0.021, "lowest_optical_vibration_at_Γ_in_cm⁻¹": 98, "highest_vibration_at_Γ_without_the_longitudinal_shift_in_cm⁻¹": 794, "highest_vibration_at_Γ_with_the_longitudinal_shift_in_cm⁻¹": 794}, "structure": {"cell": {"a": 5.51, "b": 5.708, "c": 9.65, "beta": 124.94}, "sites": [["Ca", "4e", 0.2612, -0.0532, 0.7473], ["In", "2a", 0, 0, 0], ["Nb", "2d", 0.5, 0, 0.5], ["O", "4e", 0.1577, -0.0398, 0.2616], ["O", "4e", 0.2602, 0.1903, 0.5504], ["O", "4e", 0.3724, 0.7138, 0.5588]], "relaxed_in": "PBE0", "starting_structure": "a measured one from the Crystallography Open Database"}, "notes_on_the_results": {"notes": ["Our DFT code calculated the response to a field and the vibrations at Γ by perturbation theory in PBE0, for the relaxed crystal. The force constants come from a coarser k-mesh than usual, and are corrected by the change that r²SCAN shows between the two. The field's k-mesh was a little too coarse. So the response is corrected by two thirds of the change that r²SCAN shows from that mesh to a converged one, since HSE06's electronic permittivity changed by about that share in our tests. Uncorrected, its mean is 4.05.", "Electronic permittivity ε∞, with the ions held: 4.13 along b, and from 4.05 to 4.12 in the plane of a and c, with a mean of 4.10. Well below the gap and above the vibrations, the mean gives a refractive index of 2.025, and the birefringence is 0.021.", "Born charges in e, as means over directions: Ca +2.42, In +3.94, Nb +6.72, O1 −2.58 (principal values −4.08, −1.98 and −1.68), O2 −2.57 (principal values −4.08, −1.87 and −1.76), O3 −2.59 (principal values −4.21, −1.82 and −1.76).", "Static permittivity, with the ions free and the cell held: 23.8 along b, and from 23.7 to 38.0 in the plane of a and c, with a mean of 28.5. Of the 24.4 that the ions add to the mean, 4.75 comes from the vibration at 101 cm⁻¹ (kinetic energy 43% O, 32% In, 15% Nb and 10% Ca), 3.23 from that at 199 cm⁻¹ (49% O, 39% In and 11% Nb) and 2.12 from that at 142 cm⁻¹ (40% In, 35% Ca and 20% O). The polar vibrations' mean frequency, weighted by what each adds and taken over inverse squares, is 161 cm⁻¹.", "Optical vibrations at Γ, without the longitudinal shift, run from 98 to 794 cm⁻¹, and number 57. The lowest one's kinetic energy is 31% Nb, 28% O, 27% In and 14% Ca, and the highest one's 100% O. With the field that a long polar wave brings, the polar vibrations reach 749 cm⁻¹ at most, so the highest frequency is still the 794 of one that isn't polar."]}, "run_times": {"this_calculation": ["Our DFT code, PBE0 DFPT Γ-point phonons with their ground state (20 atoms, 18 k-points): 23 min on 16 vCPUs (AMD EPYC).", "Our DFT code, r²SCAN DFPT Γ-point phonons with their ground state, 2 runs (20 atoms): 3.3 min (18 k-points) and 4.0 min (36 k-points) on 16 vCPUs.", "Our DFT code, PBE0 single point (20 atoms, 12 k-points): 32 s on 16 vCPUs (Intel Xeon).", "Our DFT code, PBE0 DFPT permittivity and Born charges with their ground state (20 atoms, 12 k-points): 2.8 min on 16 vCPUs (AMD EPYC).", "Our DFT code, r²SCAN DFPT permittivity and Born charges with their ground state, 2 runs (20 atoms): 31 s (12 k-points) and 90 s (36 k-points, 144-point k-mesh for the field's response in a reduced basis) on 16 vCPUs (AMD EPYC).", "Together these used 9.4 vCPU-hours."]}}